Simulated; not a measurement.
{"formula": "FeAlF5", "space_group": "Immm", "property": "quasiparticle band gap", "method": {"name": "G₀W₀ from r²SCAN, without phonons or spin–orbit coupling, but for the values that name the coupling", "program": "VASP 6.6.1", "known_error": "In our tests on 16 magnetic insulators of 3d metals, G₀W₀ from r²SCAN missed the measured gap, mostly an optical one, by 0.35 eV on average and by 1.1 at worst, and was usually too narrow."}, "notes": ["The d orbitals of Fe are filled as in the ground state, but neither r²SCAN nor G₀W₀ has a U.", "Whether the gap is direct is judged in the zone of the magnetic cell, which is twice as large as the crystal's primitive cell and folds its bands.", "Excitations within a partly filled d shell can absorb light far below this gap.", "VASP gives the quasiparticle levels, in the ground state's magnetic order, and our own scripts extrapolate them in k-points and basis and interpolate them between k-points.", "The remaining notes are on the crystal's structure and ground state.", "r²SCAN+U can choose the wrong magnetic order, or give one to a crystal that really has none."], "caution": "Some of these results are doubtful; see the notes after them.", "structure": {"cell": {"a": 3.564, "b": 6.205, "c": 7.476}, "sites": [["Fe", "2a", 0, 0, 0], ["Al", "2c", 0.5, 0.5, 0], ["F", "2d", 0.5, 0, 0.5], ["F", "4h", 0, 0.2926, 0.5], ["F", "4i", 0, 0, 0.2605]], "relaxed_in": "r²SCAN+U (U = 2.5 eV on Fe)", "starting_structure": "a measured one from the Crystallography Open Database"}, "values": {"band_gap_eV": 6.58, "gap_type": "indirect, but nearly direct", "least_direct_gap_eV": 6.6, "numerical_error_eV": 0.18, "band_gap_with_spin_orbit_eV": 6.58, "band_gap_in_r²SCAN_eV": 1.55, "quasiparticle_weight_at_valence_top": 0.77, "quasiparticle_weight_at_conduction_bottom": 0.76}, "ground_state": {"method": "r²SCAN+U", "program": "our DFT code", "energy_above_hull_meV_per_atom": 16, "band_gap_eV": 3.83, "magnetic_order": "antiferromagnetic"}, "notes_on_the_results": {"notes": ["Other k-points, in another valley or along a flat band, lie so near an edge in energy that whether the gap is direct is too close to tell.", "In r²SCAN+U the conduction-band bottom lies elsewhere.", "By their charge within the atoms' spheres, at the nearest k-points that were calculated, the states at the top are 86% Fe d, and those at the bottom 86% Fe d. In these runs r²SCAN's own gap is 1.55 eV. The electrons' permittivity ε∞, in the RPA on r²SCAN's orbitals, is 2.1 on the finest mesh. The quasiparticles' weights Z are 0.77 at the top and 0.76 at the bottom.", "Convergence: meshes of 9 and 16 k-points, with the screening and the empty bands cut off at 100 eV, put the two edge states 6.84 eV apart. Extrapolating the mesh changes that by −0.02 eV, and extrapolating the basis by −0.23 eV. These steps are numerical, and only their sum is G₀W₀'s gap. The basis's effect was found on a coarse mesh, with cutoffs of up to 340 eV, and carried to these states by a fit on their orbitals. The gap's numerical error is about ±0.18 eV, mostly from the basis.", "With spin–orbit coupling and the spins along c, the gap is 6.58 eV. The shifts are those of like states in self-consistent r²SCAN+U, at the edges' k-points and others near them in energy. That run has a U of 4 eV, starts from the collinear filling of the d orbitals, and tries no other."]}, "run_times": {"this_property": ["Our DFT code, r²SCAN+U single point with band energies (14 atoms, 288 k-points, bands at 6 k-points, spin-polarised): 13 s on 16 vCPUs (Intel Xeon)."]}}